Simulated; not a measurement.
{"series": "Decomposition of MI5 in the gas", "what_changes": "the metal M", "about": "These values are gathered from the members' own records, and the series may have further members that aren't given here. A pair of members is compared in the methods that have both. The methods disagree on it if two put it in opposite orders, each by more than any stated margin, and it's otherwise too close to tell if one is within that margin. Signs are counted likewise. A percentage is null where the mean size is within the margin. Agreement between methods doesn't show that they're right.", "quantities": [{"quantity": "log10 of the forward rate per second of the first step of decomposition, or of a ceiling on it, at 300 °C", "methods_and_checks": ["Single points in Gaussian bases in the DFT code, on PBE0-D3(BJ) structures, for the single steps that a search with the learned potential OrbMol-v2 found likeliest. Saddles have transition-state theory's rates, and bonds that break without one a ceiling, from rejoining at every collision. The rates are for 10 Pa of the vapour in 100 Pa of N2, and are forward ones alone, so less is lost where the products rejoin. Surfaces, chains and routes of several steps aren't counted, and can be far faster. Against 5 measured rates of silanes' and aluminium alkyls' eliminations at high pressure, the rates were off by a mean factor of 18.1 in ωB97M-V, 19.8 in PBE0-D3(BJ) and 86.0 in r²SCAN-D4. As free-energy barriers, in ωB97M-V, 8 differences between them of over 0.2 eV (0.68 on average) were 29% off, and 100% had the right sign. So ωB97M-V missed our pass mark (tenfold, with differences under 50% off and 85% right in sign). No transition metal's rate was checked, nor the slowing at low pressure."], "members": [{"member": "NbI5", "note": "In ωB97M-V at 300 °C the fastest is NbI5 → NbI4 + I, which has only a ceiling. Each channel is weighted by the share of the formula units that are in its reactant. Its own record has doubts.", "ωB97M-V": 4.9, "PBE0-D3(BJ)": 2.7, "r²SCAN-D4": 2.3, "ωB97M(2)": 2.4, "CCSD(T)": 2.9}, {"member": "TaI5", "note": "In ωB97M-V at 300 °C the fastest is TaI5 → TaI4 + I, which has only a ceiling. Each channel is weighted by the share of the formula units that are in its reactant. Its own record has doubts.", "ωB97M-V": 1.7, "PBE0-D3(BJ)": -0.6, "r²SCAN-D4": -0.6, "ωB97M(2)": -0.7, "CCSD(T)": -0.3}], "agreement": {"margin": 0.5, "all methods": {"on_each_member's_sign": {"agree": 1, "disagree": 1}, "on_each_pair's_order": {"agree": 1, "disagree": 0}}, "PBE0-D3(BJ) against ωB97M-V": {"on_each_member's_sign": {"agree": 1, "disagree": 1}, "on_each_pair's_order": {"agree": 1, "disagree": 0}, "mean_difference": -2.25, "mean_absolute_difference_as_percent_of_the_mean_size": 68.2, "mean_absolute_difference_in_changes_between_members_as_percent_of_their_mean_size": 3.1}, "r²SCAN-D4 against ωB97M-V": {"on_each_member's_sign": {"agree": 1, "disagree": 1}, "on_each_pair's_order": {"agree": 1, "disagree": 0}, "mean_difference": -2.45, "mean_absolute_difference_as_percent_of_the_mean_size": 74.2, "mean_absolute_difference_in_changes_between_members_as_percent_of_their_mean_size": 9.4}, "ωB97M(2) against ωB97M-V": {"on_each_member's_sign": {"agree": 1, "disagree": 1}, "on_each_pair's_order": {"agree": 1, "disagree": 0}, "mean_difference": -2.45, "mean_absolute_difference_as_percent_of_the_mean_size": 74.2, "mean_absolute_difference_in_changes_between_members_as_percent_of_their_mean_size": 3.1}, "CCSD(T) against ωB97M-V": {"on_each_member's_sign": {"agree": 1, "disagree": 0, "too_close_to_tell": 1}, "on_each_pair's_order": {"agree": 1, "disagree": 0}, "mean_difference": -2.0, "mean_absolute_difference_as_percent_of_the_mean_size": 60.6, "mean_absolute_difference_in_changes_between_members_as_percent_of_their_mean_size": 0.0}}}]}